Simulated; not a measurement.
{"series": "Planar faults in zinc-blende GaP", "what_changes": "the fault or slip", "about": "These values are gathered from the members' own records, and the series may have further members that aren't given here. A pair of members is compared in the methods that have both. The methods disagree on it if two put it in opposite orders, each by more than any stated margin, and it's otherwise too close to tell if one is within that margin. Signs are counted likewise. A percentage is null where the mean size is within the margin. Agreement between methods doesn't show that they're right.", "quantities": [{"quantity": "the fault's energy, in mJ/m²", "methods_and_checks": [{"for": ["antiphase boundary on (1 1 0)", "antiphase boundary on (1 1 2)", "shifted antiphase boundary on (1 1 0)"], "about": "r²SCAN relaxed a member in the DFT code, with plane waves and PAW, and any other functional is a single point on that structure, scaled to its own volume but for HSE06 and TASK. Boundaries of this sort haven't been checked against measurements."}, {"for": ["coherent twin boundary on (1 1 1)", "extrinsic stacking fault on (1 1 1)", "inclusion of four hexagonally stacked layers on (1 1 1)", "intrinsic stacking fault on (1 1 1)", "twin lamella three spacings thick on (1 1 1)"], "about": "r²SCAN relaxed a member in the DFT code, with plane waves and PAW, and any other functional is a single point on that structure, scaled to its own volume but for HSE06 and TASK. Against measured intrinsic, I2 and single Shockley faults in 20 semiconductors, the median error was 10% (6 mJ/m²) in r²SCAN, 11% in HSE06, 18% in PBEsol and 29% in LDA. r²SCAN missed by a factor of 1.7 to 4.6 in ZnO, where it was low, and in GaN, InN, BeO, ZnS and ZnSe, where it was high. Other stackings' energies weren't checked."}], "members": [{"member": "antiphase boundary on (1 1 0)", "r2SCAN": 580.0, "HSE06": 590.0, "PBEsol": 501.0, "LDA": 500.0}, {"member": "antiphase boundary on (1 1 2)", "note": "In HSE06 the DFT code warned of gap_may_close. That is a numerical caution on a cell with little or no gap, and not a finding. The two unlike boundaries charge each other, so that in r²SCAN an electron's potential energy changes by about 1.9 eV from one to the other. So the energy depends on their spacing, and no band edges are given, as the cell's aren't a lone boundary's.", "r2SCAN": 874.0, "HSE06": 913.0, "PBEsol": 758.0, "LDA": 761.0}, {"member": "coherent twin boundary on (1 1 1)", "r2SCAN": 21.1, "HSE06": 17.5, "PBEsol": 16.2, "LDA": 17.0}, {"member": "extrinsic stacking fault on (1 1 1)", "r2SCAN": 43.2, "HSE06": 35.8, "PBEsol": 33.8, "LDA": 35.7}, {"member": "inclusion of four hexagonally stacked layers on (1 1 1)", "r2SCAN": 97.8, "HSE06": 81.8, "PBEsol": 81.9, "LDA": 88.2}, {"member": "intrinsic stacking fault on (1 1 1)", "r2SCAN": 47.0, "HSE06": 39.1, "PBEsol": 38.5, "LDA": 41.2}, {"member": "shifted antiphase boundary on (1 1 0)", "r2SCAN": 820.0, "HSE06": 801.0, "PBEsol": 767.0, "LDA": 824.0}, {"member": "twin lamella three spacings thick on (1 1 1)", "r2SCAN": 42.4, "HSE06": 35.1, "PBEsol": 32.7, "LDA": 34.4}], "agreement": {"margin": 2.0, "all methods": {"on_each_member's_sign": {"agree": 8, "disagree": 0}, "on_each_pair's_order": {"agree": 26, "disagree": 1, "too_close_to_tell": 1}}, "HSE06 against r2SCAN": {"on_each_member's_sign": {"agree": 8, "disagree": 0}, "on_each_pair's_order": {"agree": 27, "disagree": 0, "too_close_to_tell": 1}, "mean_difference": -1.53, "mean_absolute_difference_as_percent_of_the_mean_size": 4.4, "mean_absolute_difference_in_changes_between_members_as_percent_of_their_mean_size": 4.8}, "PBEsol against r2SCAN": {"on_each_member's_sign": {"agree": 8, "disagree": 0}, "on_each_pair's_order": {"agree": 26, "disagree": 1, "too_close_to_tell": 1}, "mean_difference": -37.0, "mean_absolute_difference_as_percent_of_the_mean_size": 11.7, "mean_absolute_difference_in_changes_between_members_as_percent_of_their_mean_size": 11.0}, "LDA against r2SCAN": {"on_each_member's_sign": {"agree": 8, "disagree": 0}, "on_each_pair's_order": {"agree": 26, "disagree": 1, "too_close_to_tell": 1}, "mean_difference": -28.0, "mean_absolute_difference_as_percent_of_the_mean_size": 9.2, "mean_absolute_difference_in_changes_between_members_as_percent_of_their_mean_size": 10.5}}}, {"quantity": "the narrowing of the gap in the repeated cell, in eV", "methods_and_checks": ["Repeating the fault confines an edge that it doesn't bind, which lessens a narrowing or makes it negative. A lone fault has no such part. r²SCAN relaxed a member in the DFT code, with plane waves and PAW, and any other functional is a single point on that structure, scaled to its own volume but for HSE06 and TASK. Against 12 measured falls of an exciton's energy at stacking faults, HSE06's narrowing had a median error of 23% (0.03 eV). It was within 15% for six of seven faults in 4H-SiC and 78% too large for the (4,1) fault, and 31 to 52% too small in GaN, ZnO and GaAs. Other boundaries' levels weren't checked. Cells half as long again moved five narrowings by 0.02 eV (14%) on average, and more than doubled 3C-SiC's, which is polar."], "members": [{"member": "antiphase boundary on (1 1 0)", "HSE06": 0.56, "r2SCAN": 0.512, "TASK": 0.578}, {"member": "coherent twin boundary on (1 1 1)", "HSE06": 0.003, "r2SCAN": 0.013, "TASK": 0.006}, {"member": "extrinsic stacking fault on (1 1 1)", "HSE06": 0.02, "r2SCAN": 0.031, "TASK": 0.021}, {"member": "inclusion of four hexagonally stacked layers on (1 1 1)", "HSE06": 0.043, "r2SCAN": 0.053, "TASK": 0.039}, {"member": "intrinsic stacking fault on (1 1 1)", "HSE06": 0.026, "r2SCAN": 0.039, "TASK": 0.029}, {"member": "shifted antiphase boundary on (1 1 0)", "HSE06": 0.268, "r2SCAN": 0.336, "TASK": 0.404}, {"member": "twin lamella three spacings thick on (1 1 1)", "HSE06": 0.016, "r2SCAN": 0.03, "TASK": 0.02}], "agreement": {"margin": 0.01, "all methods": {"on_each_member's_sign": {"agree": 6, "disagree": 0, "too_close_to_tell": 1}, "on_each_pair's_order": {"agree": 17, "disagree": 0, "too_close_to_tell": 4}}, "r2SCAN against HSE06": {"on_each_member's_sign": {"agree": 6, "disagree": 0, "too_close_to_tell": 1}, "on_each_pair's_order": {"agree": 18, "disagree": 0, "too_close_to_tell": 3}, "mean_difference": 0.0111, "mean_absolute_difference_as_percent_of_the_mean_size": 18.6, "mean_absolute_difference_in_changes_between_members_as_percent_of_their_mean_size": 16.3}, "TASK against HSE06": {"on_each_member's_sign": {"agree": 6, "disagree": 0, "too_close_to_tell": 1}, "on_each_pair's_order": {"agree": 17, "disagree": 0, "too_close_to_tell": 4}, "mean_difference": 0.023, "mean_absolute_difference_as_percent_of_the_mean_size": 18.1, "mean_absolute_difference_in_changes_between_members_as_percent_of_their_mean_size": 20.7}}}]}